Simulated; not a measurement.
{"formula": "Ag2CdSiSe2S2", "space_group": "C2", "property": "point defect", "of": {"defect": "P on Si's site"}, "method": {"name": "r²SCAN supercell at one k-point, searched from several starting structures in PBEsol, corrected for its size, and set against HSE06's band edges", "program": "VASP 6.6.1, with our DFT code for the band edges and the permittivity, and pydefect 0.10.1 for the correction"}, "notes": ["Charges from +1 to −1 were calculated, in a supercell of 48 atoms whose images lie 10.8 Å apart. There, at one mean-value k-point, away from Γ, VASP relaxed twelve defect structures with PBEsol, and then, with r²SCAN, the best at each charge that the defect held. A relaxation stops, often at its first step in the second functional, once it is predicted to gain under 4 meV more in the first or 8 meV in the second, and that gain is counted. One that runs out of steps may have up to 50 meV left. The size correction (after Kumagai and Oba) uses a static permittivity of 8.7 to 10.2 by axis.", "Only the nearest neighbours are listed, so longer bonds may be left out.", "The remaining notes are on the crystal's structure and ground state.", "r²SCAN puts Cu's and Ag's filled d levels too high, so such a compound's gap is typically 0.6 to 1.1 eV too narrow, and can close."], "caution": "Some of these results are doubtful; see the notes after them.", "values": {"host_band_gap_eV": 1.72, "stable_charges": [1, -1], "further_charges_may_be_stable": true, "transition_levels": [{"charges": "+1/-1", "above_valence_band_eV": 1.41, "below_conduction_band_eV": 0.31}], "formation_energy_with_fermi_level_at_valence_band_top_eV": {"+1": -0.21, "0": 1.28, "-1": 2.61}, "formation_energy_with_fermi_level_in_mid_gap_eV": 0.65, "growth_for_these_energies": {"favours_the_defect": "most", "chemical_potentials_from_elements_at_0_K_eV": {"P": -0.05, "Si": -1.29}, "in_equilibrium_with": ["the phases into which the crystal would decompose, in its place", "solid SiS₂ from the Materials Project", "solid Ag₂CdSiS₄ (structure by analogy)", "solid Ag₂CdP₂S₆ from OQMD"]}, "capture_of_a_carrier": {"charge_before": -1, "captures": "hole", "zero_phonon_line_eV": 1.33, "relaxation_energy_eV": 0.7, "mean_phonon_energy_meV": null, "huang_rhys_factor": null, "classical_barrier_to_nonradiative_capture_eV": null, "emission_peak_if_radiative_eV": 0.63, "emission_width_at_300_K_eV": 0.45}}, "structure": {"cell": {"a": 13.061, "b": 5.675, "c": 5.685, "beta": 115.06}, "sites": [["Ag", "4c", 0.2498, 0, 0.2875], ["Cd", "2a", 0, 0.5184, 0], ["Si", "2b", 0, 0.0255, 0.5], ["Se", "4c", 0.1207, 0.7959, 0.8344], ["S", "4c", 0.1065, 0.2337, 0.3819]], "relaxed_in": "r²SCAN", "starting_structure": "a calculated one from the Open Quantum Materials Database"}, "ground_state": {"method": "r²SCAN", "program": "our DFT code", "energy_above_hull_meV_per_atom": 33, "magnetic_order": "none"}, "notes_on_the_results": {"notes": ["Aligned by the mean electrostatic potential, HSE06's valence-band top lies 0.44 eV below r²SCAN's, and its conduction-band bottom 0.20 eV above r²SCAN's, whose gap is 1.08 eV with the supercell's settings. Unless it is said below, a deep level stays put while those edges move, so its depth changes by that edge's shift.", "The level (+1/−1) takes more than one electron at once, but there the charge 0 lies 0.08 eV higher, so near that a negative U isn't shown.", "At a charge of +1, it has 2 S at 2.07 Å and 2 Se at 2.25 Å, where Si had 2 S at 2.14 Å and 2 Se at 2.29 Å. At a charge of −1, it has 2 S at 2.15 Å and 1 Se at 2.33 Å, where Si had 2 S at 2.14 Å and 2 Se at 2.29 Å (of which 1 Se is now 3.65 Å away), and lies 1.5 Å off the site.", "These energies put the crystal 33 meV per atom above its competing phases of other formulas, so it is taken as level with them, which narrows the chemical potentials' range or fixes them.", "At a charge of −1 the defect can capture a hole from the valence-band top, which frees 1.33 eV. The atoms then rearrange, by 12.3 amu^½ Å in mass-weighted distance, and give 0.70 eV to phonons, so the emission peaks at 0.63 eV. Of that relaxation, 0.08 eV is the correction for the cell's size, mostly for the ions' polarisation beyond it. The motion and its forces are only those within the cell. An atom moves by 1.5 Å or more, so that distance is too long if a like site lies nearer. By the forces that set off that motion, the phonons' mean energy is 8 meV, and so the Huang–Rhys factor is 86. That makes the band 0.18 eV wide at half its height in the cold, and 0.45 eV at 300 K. The two states' parabolas cross 0.14 eV up, which is the classical barrier to capture without light. Any error in HSE06's gap passes into these energies. This capture is at the level (0/−1), 1.33 eV above the valence-band top and 0.39 eV below the conduction-band bottom. That isn't among the levels above, since the state at a charge of 0 misses being stable by 0.08 eV where it comes nearest. In that state, with one unpaired electron and 76% of the atoms' spin on one P, two Se and two S, it has 2 S at 2.16 Å and 2 Se at 2.40 Å, where Si had 2 S at 2.14 Å and 2 Se at 2.29 Å. One pair of parabolas doesn't describe so long a move, so the phonons' energy, the Huang–Rhys factor and the barrier can't be trusted. In our tests in GaN, this method's emission peaks were 0.15 to 0.9 eV too low.", "These further numbers aren't settled. At a charge of 0 the search for a trapped electron found one that is bound by 0.36 eV, but only 21% of it lies on its leading atom. The distortion that traps the electron costs 0.56 eV, so that its light would peak at 0.79 eV.", "With the Fermi level less than 0.21 eV above the valence-band top its energy is below zero, so it would form until it had pushed the Fermi level back."], "on_the_method": {"known_error": "Twenty donors' levels were 0.15 eV from measured ones on average, but the seven deeper than 0.1 eV were 0.4 off and the worst 1.4; formation energies were 0.5 eV off for Schottky and Frenkel pairs, nearly all in halides, and a like calculation of neutral oxygen vacancies was 0.8 eV off."}}, "run_times": {"this_property": ["Our DFT code, r²SCAN single point (8 atoms, 48 k-points): 9 s on 4 vCPUs (Intel Xeon 6975P-C).", "Our DFT code, HSE06 single point with band energies (8 atoms, 75 k-points, bands at 2 k-points): 75 s on 16 vCPUs (AMD EPYC).", "Our DFT code, r²SCAN single point with band energies (8 atoms, 5×5×5 k-mesh, bands at 4 k-points): 21 s on 4 vCPUs (AMD EPYC).", "Our DFT code, r²SCAN DFPT Γ-point phonons, permittivity and Born charges with their ground state (8 atoms, 128 k-points, further k-points of its own for the field's response): 4.7 min on 16 vCPUs (Intel Xeon).", "pydefect, finite-size charge corrections, 15 runs: 2 to 4 s each on 4 vCPUs (AMD EPYC), summing to 42 s.", "Its runs, timed or not, include those on the perfect crystal, and any on an element, but not those behind its hull of competing phases."]}}